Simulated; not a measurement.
{"formula": "K2Li2NpTe4", "space_group": "C2/m", "property": "refractive index and optical absorption", "method": {"name": "r²SCAN+rVV10 by independent particles, moved to HSE06's gap, without excitons, local fields, phonons or spin–orbit coupling", "program": "dft", "known_error": "We have no test on magnets, and in our tests on 54 other crystals with direct gaps over 1.2 eV, it missed the refractive index measured below the gap by 3% on average."}, "notes": ["In a magnet one shift for all transitions is crude, and those within an ion's own shell, which colour many such crystals, are missing. With Np, spin–orbit coupling could lower the edge by anything from almost nothing to about 1.2 eV, and no value from this spectrum is corrected for that. If p, d or f levels of Np and Te form a band edge, spin–orbit coupling mixes them, which can brighten a weak or forbidden transition, though not one that parity forbids. r²SCAN+rVV10 misplaces the f levels of Np, so the transitions from or to them are unreliable.", "Spin–orbit coupling, which is left out, splits a partly filled f shell, and may change the gap and this spectrum markedly.", "The onsets share the error of HSE06's gap. We have no test on such magnets, and in our tests on four magnetic dioxides of actinides HSE06 missed the measured gap by 0.3 eV on average.", "The remaining notes are on the crystal's structure and ground state.", "A partly filled 5f shell has several states in r²SCAN, and a calculation can end in one that is up to 0.1 eV per atom above the lowest, with another gap and another ranking of the magnetic orders.", "The ground state's moments on neptunium are the spins alone, without the orbital moments that spin–orbit coupling brings. The real moments on neptunium, and their order, may be quite different, or they may vanish.", "With moments on an open 5f shell, the gap in r²SCAN+rVV10 was typically one to two thirds of HSE06's in our tests, both without spin–orbit coupling, which may narrow them.", "With spin–orbit coupling a gap in r²SCAN+rVV10 is usually too narrow, so it needn't be nearer the real one than the gap without.", "r²SCAN+rVV10 can choose the wrong magnetic order, or give one to a crystal that really has none."], "values": {"refractive_index_at_long_wavelengths": 2.52, "electronic_permittivity": 6.35, "refractive_index_at_589_nm": 2.56, "refractive_index_at_589_nm_by_polarisation": {"at 31° from c": 2.31, "at 52° from a": 2.62, "at 28° from b": 2.72}, "birefringence_at_long_wavelengths": 0.135, "birefringence_at_589_nm": 0.41, "abbe_number": null, "onset_of_direct_absorption_at_1_per_μm_eV": 1.61, "onset_above_band_gap_eV": 0.17, "onset_of_direct_absorption_at_10_per_μm_eV": 1.85, "direct_absorption_at_589_nm_per_μm": 17, "efficiency_of_an_ideal_solar_cell_0.5_μm_thick_by_direct_absorption_percent": 26.9}, "structure": {"cell": {"a": 16.344, "b": 4.51, "c": 8.254, "beta": 110.6}, "sites": [["K", "4i", 0.1368, 0, 0.564], ["Li", "4i", 0.3165, 0, 0.01], ["Np", "2a", 0, 0, 0], ["Te", "4i", 0.198, 0, 0.1875], ["Te", "4i", 0.485, 0, 0.2429]], "relaxed_in": "r²SCAN+rVV10", "starting_structure": "a calculated one from the Alexandria database"}, "ground_state": {"method": "r²SCAN+rVV10", "program": "dft", "energy_above_hull_meV_per_atom": 0, "magnetic_order": "antiferromagnetic"}, "notes_on_the_results": {"notes": ["Every transition is moved up by 0.52 eV, which makes the least direct gap 1.51 eV, as in HSE06. The band gap in HSE06 is 1.44 eV, and without phonons nothing is absorbed between the two.", "The transition across r²SCAN+rVV10's least direct gap is forbidden or nearly so: its Kane energy 2|p|²/m is under 0.01 eV. The first transition at that point whose mean Kane energy is 1 eV or more lies 2.06 eV higher.", "The polarisations' onsets lie close together: their spread, from where one reaches 1 per μm to where all do, is 0.06 eV.", "Up to 9 eV, the mean ε₂, smoothed by 0.1 eV, has peaks of 4.2 at 2.0 eV, 5.3 at 4.5 eV and 8.0 at 6.4 eV.", "Light of 589 nm lies above the direct gap, so the index there is the real part of a complex one, which we haven't tested and which can change fast with the wavelength. The mean index doesn't rise from 656 nm to 486, where it is 3.14 and 2.53, so it has no Abbe number.", "Sunlight (AM1.5G) offers 31.2 mA/cm² above the band gap of 1.44 eV, of which a film 500 nm thick on a mirror, with no reflection at its front, absorbs 25.6 by direct transitions. With only the radiative loss of a perfect absorber with that gap, a film's efficiency would be 26.9%."]}, "run_times": {"this_property": ["HSE06 single point with band energies (18 atoms, 18 k-points, bands at 10 k-points, spin-polarised): 29 min on 32 vCPUs (Intel Xeon).", "PBEsol+U single point, 2 runs (18 atoms, 8 k-points, spin-polarised): 34 s to 13 min each on 4 vCPUs (Intel Xeon).", "PBEsol+U search for the lowest filling of the orbitals (18 atoms, 8 k-points, spin-polarised, light settings): 11 min on 4 vCPUs (Intel Xeon).", "HSE06 single point with band energies, with its SCF unconverged, 2 runs (18 atoms, 18 k-points, bands at 10 k-points, spin-polarised): 3.7 to 5.1 min each on 32 vCPUs (Intel Xeon).", "r²SCAN+rVV10 single point with independent-particle optics, with its SCF unconverged, 2 runs (18 atoms, 80 k-points, spin-polarised): 5.2 min (123 empty bands) and 7.2 min (1 k-point for the optics, 54 empty bands) on 16 vCPUs.", "r²SCAN+rVV10 single point with independent-particle optics, 2 runs (18 atoms, 80 k-points, spin-polarised): 11 min (1 k-point for the optics, 54 empty bands) and 50 min (123 empty bands, k·p interpolation between the k-points) on 32 vCPUs (Intel Xeon).", "Together these used 58 vCPU-hours."]}}